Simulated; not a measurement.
{"formula": "ScZr2Ni4Ge2Si2", "space_group": "Immm", "property": "optical response and colour of a metal", "method": {"name": "r²SCAN", "program": "dft", "known_error": "In our tests on 21 metals, its reflectance near 633 nm missed the measured one by 4 percentage points in the median, but by 19 to 28 in copper, TiN and AuAl₂, and in an earlier test by 38 in VN."}, "notes": ["The spectrum is that of independent particles, without local fields or spin–orbit coupling. The free electrons' damping isn't calculated, but taken as 0.1 eV. The transitions between bands are smeared by 0.1 eV, and their lifetimes, which would smooth peaks and dips, are left out.", "A reflectance is a flat surface's at normal incidence, and the colour is that of its mirror reflection in daylight. They and ε are means over polarisations. The film is free-standing and has that mean ε, and the sunlight is AM1.5G. The sphere is far smaller than the wavelength, and a value for a range is a mean over photon energy.", "The lowest plasmon is taken as the first energy at which ε₁ rises through zero with an ε₂ under 2, or under 5 if that zero is sharp. The strongest peak of energy loss can lie far higher. Over 8 eV ε₁ often grazes zero, so the plasmon can be many eV wide, and another zero could have counted. Its energy hasn't been tested against measurement."], "values": {"unscreened_plasma_energy_of_free_electrons_eV": 2.37, "least_unscreened_plasma_energy_over_polarisations_eV": 1.49, "polarisation_of_plasmon_and_onset": "along b", "lowest_plasmon_eV": 17.76, "interband_onset_eV": null, "reflectance_percent": {"450 nm": 50, "550 nm": 49, "633 nm": 49, "650 nm": 50}, "permittivity_at_633_nm": {"ε1": 6.7, "ε2": 20}, "interband_ε2": {"0.5 eV": 33, "0.75 eV": 26, "1 eV": 21, "1.25 eV": 23, "1.5 eV": 23, "2 eV": 19, "3 eV": 15, "5 eV": 11}, "colour_CIELAB": {"L*": 75, "a*": 0, "b*": -1, "C*": 1}, "sunlight_absorbed_by_an_opaque_piece_percent": 49, "daylight_through_a_10_nm_film_percent": 23, "width_of_hyperbolic_range_eV": 0.0, "absorption_of_a_small_sphere_in_water_um2_per_um3": {"400 to 700 nm": 12, "700 to 1350 nm": 4.0}, "mean_interband_ε2_from_800_to_2500_nm": 24}, "structure": {"cell": {"a": 3.867, "b": 6.423, "c": 12.882}, "sites": [["Sc", "2a", 0, 0, 0], ["Zr", "4j", 0.5, 0, 0.3715], ["Ni", "8l", 0, 0.3012, 0.3183], ["Ge", "4h", 0, 0.2013, 0.5], ["Si", "4i", 0, 0, 0.2143]], "relaxed_in": "r²SCAN", "starting_structure": "a calculated one from the Open Quantum Materials Database"}, "ground_state": {"method": "r²SCAN", "program": "dft", "energy_above_hull_meV_per_atom": 2, "magnetic_order": "none"}, "notes_on_the_results": {"notes": ["The free electrons' plasma energy is 2.37 eV (2.6 along a, 2.8 along b and 1.5 along c). The plasmon is given for light polarised along b, where the crystal conducts best. That polarisation's ε₁ first rises through zero at 0.48 eV, but with an ε₂ of 30 that is too damped to count as a plasmon. The lowest zero that is sharp, or has little loss, is the plasmon at 17.76 eV.", "For light polarised along b, the ε₂ of the transitions between bands is already over 1 at 0.3 eV, the lowest energy that is looked at, so no onset is given. A clear window, in which it stays under 1 just above the plasmon, is looked for only where the plasmon lies under 5 eV.", "At 633 nm, depending on the polarisation, it reflects 51% along a, 46% along b and 51% along c, a contrast of 5 points.", "The absorption of a small sphere of it in water has no strong, clear peak between 0.5 and 5 eV, but rises to 43 μm² per μm³ by 5 eV. The sphere's plasmon needs ε₁ near −3.5 and a small ε₂.", "From 5.12 eV to 5.76 eV, ε₁ is negative for one polarisation and positive for another, and that is the widest of several such stretches. But to count as hyperbolic it has to be larger in size than ε₂ in both, and no such range is 0.05 eV wide. Within that stretch it comes nearest at 5.36 eV, where ε is −0.75 + 10i along a, 0.90 + 9.9i along b and 0.21 + 9.3i along c."]}, "run_times": {"this_property": ["r²SCAN single point with independent-particle optics (11 atoms, 432 k-points, 157 bands, k·p interpolation between the k-points): 3.3 min on 4 vCPUs (AMD EPYC)."]}}